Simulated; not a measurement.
{"formula": "ScMg2Zn9", "space_group": "R-3m", "property": "optical response and colour of a metal", "method": {"name": "r²SCAN", "program": "dft", "known_error": "In our tests on 21 metals, its reflectance near 633 nm missed the measured one by 4 percentage points in the median, but by 19 to 28 in copper, TiN and AuAl₂, and in an earlier test by 38 in VN."}, "notes": ["The spectrum is that of independent particles, without local fields or spin–orbit coupling. The free electrons' damping isn't calculated, but taken as 0.1 eV. The transitions between bands are smeared by 0.1 eV, and their lifetimes, which would smooth peaks and dips, are left out.", "A reflectance is a flat surface's at normal incidence, and the colour is that of its mirror reflection in daylight. They and ε are means over polarisations. The film is free-standing and has that mean ε, and the sunlight is AM1.5G. The sphere is far smaller than the wavelength, and a value for a range is a mean over photon energy. The dip is the lowest clear local minimum from 390 to 750 nm, and its place is only rough.", "The lowest plasmon is taken as the first energy at which ε₁ rises through zero with an ε₂ under 2, or under 5 if that zero is sharp. The strongest peak of energy loss can lie far higher. Over 8 eV ε₁ often grazes zero, so the plasmon can be many eV wide, and another zero could have counted. Its energy hasn't been tested against measurement."], "values": {"unscreened_plasma_energy_of_free_electrons_eV": 4.74, "least_unscreened_plasma_energy_over_polarisations_eV": 4.53, "polarisation_of_plasmon_and_onset": "none, as they are those of the mean ε", "lowest_plasmon_eV": 12.63, "interband_onset_eV": null, "reflectance_percent": {"450 nm": 66, "550 nm": 66, "633 nm": 62, "650 nm": 62}, "permittivity_at_633_nm": {"ε1": -1.1, "ε2": 35}, "dip_in_reflectance": {"wavelength_nm": 690, "reflectance_percent": 61}, "interband_ε2": {"0.5 eV": 81, "0.75 eV": 54, "1 eV": 40, "1.25 eV": 39, "1.5 eV": 33, "2 eV": 35, "3 eV": 21, "5 eV": 4.0}, "plasmonic_quality_−ε1/ε2_at_633_nm": 0.03, "colour_CIELAB": {"L*": 84, "a*": -1, "b*": -1, "C*": 2}, "sunlight_absorbed_by_an_opaque_piece_percent": 33, "daylight_through_a_10_nm_film_percent": 12, "width_of_hyperbolic_range_eV": 0.0, "absorption_of_a_small_sphere_in_water_um2_per_um3": {"400 to 700 nm": 9.0, "700 to 1350 nm": 4.0}, "mean_interband_ε2_from_800_to_2500_nm": 46}, "structure": {"cell": {"a": 5.134, "c": 24.863}, "sites": [["Sc", "3a", 0, 0, 0], ["Mg", "6c", 0, 0, 0.1409], ["Zn", "3b", 0, 0, 0.5], ["Zn", "6c", 0, 0, 0.3333], ["Zn", "18h", 0.1647, 0.8353, 0.2493]], "relaxed_in": "r²SCAN", "starting_structure": "a calculated one from the Alexandria database"}, "ground_state": {"method": "r²SCAN", "program": "dft", "energy_above_hull_meV_per_atom": 15, "magnetic_order": "none"}, "notes_on_the_results": {"notes": ["The free electrons' plasma energy is 4.74 eV (4.8 across c and 4.5 along c). The mean ε₁ first rises through zero at 1.75 eV, but with an ε₂ of 33 that is too damped to count as a plasmon. The lowest zero that is sharp, or has little loss, is the plasmon at 12.63 eV.", "The mean ε₂ of the transitions between bands is already over 1 at 0.3 eV, the lowest energy that is looked at, so no onset is given. A clear window, in which it stays under 1 just above the plasmon, is looked for only where the plasmon lies under 5 eV.", "At 633 nm, depending on the polarisation, it reflects 60% across c and 66% along c, a contrast of 6 points.", "The absorption of a small sphere of it in water has no strong, clear peak between 0.5 and 5 eV, but rises to 75 μm² per μm³ by 5 eV. The sphere's plasmon needs ε₁ near −3.5 and a small ε₂.", "From 1.05 eV to 1.79 eV, ε₁ is negative for one polarisation and positive for another, and that is the widest of several such stretches. But to count as hyperbolic it has to be larger in size than ε₂ in both, and no such range is 0.05 eV wide. Within that stretch it comes nearest at 1.56 eV, where ε is −3.8 + 31i across c and 4.5 + 39i along c."]}, "run_times": {"this_property": ["r²SCAN single point with independent-particle optics (12 atoms, 392 k-points, 135 bands, k·p interpolation between the k-points): 2.2 min on 4 vCPUs (AMD EPYC)."]}}